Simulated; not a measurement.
{"formula": "Ba6RhAs2Br3", "space_group": "C2/m", "property": "band gap", "method": {"name": "HSE06, without phonons or spin–orbit coupling, but for the values that name the coupling", "program": "dft", "known_error": "In our tests on 13 compounds of Ru, Rh or Os without moments, to which it gave under 2.3 eV, HSE06's gap was always wider than the measured one, by 0.35 eV on average."}, "notes": ["Coordinates of k are in the reciprocal axes of the conventional cell."], "values": {"band_gap_eV": 2.01, "gap_type": "direct", "valence_top_at": "zone-boundary point k = (0, 1, 0.5)", "conduction_bottom_at": "zone-boundary point k = (0, 1, 0.5)", "least_direct_gap_eV": 2.01, "band_gap_with_spin_orbit_eV": 1.99}, "structure": {"cell": {"a": 8.068, "b": 13.973, "c": 8.262, "beta": 109.03}, "sites": [["Ba", "4i", 0.2485, 0, 0.7859], ["Ba", "8j", 0.2318, 0.1602, 0.2148], ["Rh", "2a", 0, 0, 0], ["As", "4g", 0, 0.3334, 0], ["Br", "2d", 0, 0.5, 0.5], ["Br", "4h", 0, 0.1686, 0.5]], "relaxed_in": "r²SCAN+rVV10", "starting_structure": "a calculated one from the Alexandria database"}, "ground_state": {"method": "r²SCAN+rVV10", "program": "dft", "energy_above_hull_meV_per_atom": 0, "band_gap_eV": 1.76, "magnetic_order": "none"}, "notes_on_the_results": {"notes": ["The valence bands are as high at the zone-boundary point k = (0.5, 0.5, 0), to within 0.01 eV.", "The conduction bands are as low at a point near k = (0.5, 0.03, 0.3), to within 0.01 eV.", "The gap with spin–orbit coupling is HSE06's, less the 0.02 eV that the coupling takes from the gap in r²SCAN on this structure."]}, "run_times": {"this_property": ["HSE06 single point with band energies (12 atoms, 3×3×3 k-mesh, bands at 11 k-points): 27 s on 16 vCPUs (AMD EPYC).", "r²SCAN single point, 2 runs (12 atoms): 7 s (3×3×3 k-mesh) and 24 s (100 k-points) on 4 vCPUs (AMD EPYC).", "r²SCAN single point with band energies, 3 runs (12 atoms, 3×3×3 k-mesh): from 9 s (bands at 51 k-points) to 14 s (bands at 108 k-points) on 16 vCPUs (AMD EPYC), summing to 37 s.", "r²SCAN+SOC single point with band energies (12 atoms, 3×3×3 k-mesh, with a search for the band edges over many further k-points): 25 s on 16 vCPUs (AMD EPYC).", "Together these used 26 vCPU-minutes.", "Of these, the runs added for a study of the band edges with spin–orbit coupling (methods run: r²SCAN, r²SCAN+SOC) used 19 vCPU-minutes.", "A calculation may also rest on runs that weren't added for it."]}}